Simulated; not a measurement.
{"material": "amorphous SiO₂/largely crystalline HfO₂ with an oxide layer of 75% Sc and 25% Al", "family": "dipole layers between amorphous silica and largely crystalline hafnia", "design": {"dopant": "Sc", "codopant": "Al", "share": 25}, "added_cations_1e14_per_cm2": {"Al": 1.81, "Sc": 5.44}, "method": "Learned potentials made this structure. NEP89 quenched the two films, and PET-MAD relaxed them, and then, with every mass set to 25 u, melted the middle of the stack at 5000 K, held it at 3200 K for 4.5 ps, cooled it to 1400 K in 9 ps and then to 100 K, and relaxed it. r²SCAN at 500 eV (PAW, Γ point, dipole correction) then relaxed it for up to 12 steps, towards 0.12 eV/Å. Atoms tagged 0 stayed where the potentials put them, and those tagged 2 moved as one body. The undoped stacks' and crystalline oxides' values were calculated beforehand in the DFT code, with the same PAW files. A threshold shift is the vacuum step of a blank, which is the same stack with a layer of HfO₂, less this stack's.", "check_against_measurements": "This method missed its check: for six elements, differences between mean shifts were 0.32 V off, where 0.25 was allowed and predicting no change gives 0.44. That supports a large change's direction, and not its size. The other quantities are unchecked. Measured with Al alone, in other stacks: +40 mV for each 10¹⁴/cm² (Suarez-Segovia et al., IEEE Electron Device Letters), and +0.12 V for 0.56 nm of its oxide (Zheng et al., IEEE Transactions on Electron Devices, 2022). Measured with Sc alone, in other stacks: −0.05 V for a whole film of its oxide, with fixed charge taken out (Adachi et al., ECS Transactions 11(4), 157, 2007).", "limits": "There is no silicon channel, gate metal or fixed charge, and the layer was put at the interface by hand. The potentials have no explicit long-range electrostatics. PET-MAD's energies favour large dipoles more than r²SCAN's do, so it probably exaggerates differences between layers. The slab's free faces can set its gap. The melt's height is fixed by an assumed volume for each oxide, which the added thickness mostly repeats.", "note": "This is one small glass. Its step scatters from glass to glass by 0.6 to 1.2 V, depending on the layer, so only the mean of many is a prediction. A state's shares are as the DFT code divides it among the atoms, and another division would give other shares.", "zero_of_the_shifts": "The blank only adds HfO₂ to HfO₂, which should shift nothing, yet its vacuum step lies 0.26 ± 0.05 V from that of the stack with no layer, for an unknown cause. So the zero of these shifts is unsure by about that much, and those from the blank were mostly more negative than the measured ones. This layer's mean shift is negative from the blank and positive from the stack with no layer, so the calculation doesn't show which way it moves a threshold.", "threshold_shift_of_all_cells_V": {"mean": -0.063, "standard_error": 0.067, "cells": 127, "mean_from_the_stack_with_no_layer": 0.198}, "r2SCAN": {"vacuum_step_hafnia_less_silica_eV": -1.007, "slab_gap_eV": 4.402, "highest_filled_state_shares": {"O": 0.95, "Si": 0.0, "Hf": 0.03, "Sc": 0.02, "Al": 0.0}, "lowest_empty_state_shares": {"O": 0.37, "Si": 0.0, "Hf": 0.47, "Sc": 0.15, "Al": 0.01}, "threshold_shift_V": -0.815, "largest_force_left_eV_per_angstrom": 0.082, "dopants": {"Al": {"effective_coordination_number": 3.86, "oxygen_bond_angstrom": 1.75, "share_of_its_oxygens_on_Si": 0.5, "share_of_its_oxygens_on_Hf": 0.5}, "Sc": {"effective_coordination_number": 4.7, "oxygen_bond_angstrom": 2.061, "share_of_its_oxygens_on_Si": 0.3, "share_of_its_oxygens_on_Hf": 0.74}}, "Si_O_Si_bridges": 42, "oxygens_on_one_Si": 13, "O_O_bonds": 0}, "structure_from_the_learned_potentials": {"cell_angstrom": [10.5, 10.5, 29.0], "elements": "O O Si O O O O O O Si Si Si Si O O Si O Si O O O Si Si O O Si O O Si O O O O Si O Si Si O O Si O O O O O O O O Si O O O Si O O O O Si Si Si Si O Si Si O O O O O Si O O Hf O O Hf O Hf Hf O O O Hf Hf O O Hf O Hf O Hf O O O Hf O Hf O O O O O Hf O O O O O O O O O O O O O O O O Hf O O Hf Hf O O O Hf O O Hf Hf O O O Hf O O Hf Hf O Hf Hf Hf O Sc O Sc Sc Sc O Al O O Sc Al O O O O O O Sc O", "tags": "11001001010010001110111011101010100111100110100101100101011000010011101021212121212121112222221211111221222211121111211111121122221122221221212211111111111111111111", "positions_angstrom": [[8.907, 4.341, 14.758], [4.481, 8.47, 10.099], [0.344, 5.976, 6.368], [9.718, 9.804, 5.557], [2.962, 2.074, 8.766], [4.152, 6.838, 8.055], [7.251, 0.693, 5.441], [6.006, 1.353, 12.31], [0.529, 8.757, 7.675], [8.327, 9.882, 10.754], [0.458, 9.596, 9.047], [3.5, 6.407, 6.628], [4.216, 5.086, 11.102], [6.832, 5.11, 6.918], [0.654, 3.058, 8.1], [5.507, 4.121, 6.786], [6.999, 10.266, 9.893], [1.503, 9.233, 11.738], [7.904, 5.375, 9.382], [6.113, 8.684, 8.061], [1.196, 2.293, 10.679], [4.084, 3.092, 9.352], [7.4, 4.828, 10.835], [4.323, 5.068, 6.171], [0.441, 8.16, 12.314], [0.115, 7.481, 13.728], [4.964, 2.651, 14.058], [5.189, 3.599, 8.294], [1.358, 2.008, 9.085], [5.562, 2.706, 5.914], [5.815, 5.256, 10.948], [8.28, 10.356, 7.644], [7.976, 8.708, 11.74], [6.818, 10.139, 8.327], [4.544, 0.043, 5.524], [1.506, 1.722, 12.188], [4.535, 2.43, 12.394], [5.312, 7.873, 12.694], [1.593, 9.139, 10.118], [5.759, 1.071, 6.078], [3.595, 9.379, 7.675], [3.473, 6.462, 11.507], [4.771, 2.545, 10.701], [9.48, 6.137, 7.298], [9.024, 7.17, 13.999], [8.721, 3.647, 7.648], [3.735, 7.748, 5.666], [1.006, 0.172, 12.25], [0.486, 8.895, 6.041], [7.551, 3.217, 11.087], [8.24, 5.481, 12.05], [1.92, 6.02, 6.846], [4.563, 8.34, 8.479], [8.619, 0.831, 11.441], [1.916, 9.595, 5.596], [3.404, 4.51, 9.829], [0.292, 7.362, 5.472], [4.154, 7.961, 11.596], [7.858, 4.317, 16.056], [8.717, 0.44, 6.173], [3.476, 9.358, 6.047], [0.119, 4.393, 5.889], [10.071, 3.192, 6.883], [7.57, 1.905, 12.043], [9.642, 1.796, 6.171], [0.574, 0.648, 8.671], [2.978, 8.855, 12.294], [7.604, 9.77, 14.409], [4.763, 10.018, 14.44], [8.234, 5.179, 7.785], [9.566, 9.396, 9.838], [5.866, 0.78, 7.674], [6.66, 5.952, 22.032], [6.692, 3.436, 19.03], [4.912, 7.066, 21.741], [4.627, 4.325, 15.705], [6.659, 4.579, 23.504], [4.97, 4.68, 19.38], [1.413, 3.289, 23.132], [1.526, 0.323, 17.778], [3.162, 4.58, 23.503], [1.101, 8.216, 18.14], [8.412, 8.539, 23.128], [0.436, 9.352, 16.562], [1.414, 9.794, 21.546], [7.637, 2.746, 16.402], [10.342, 1.772, 17.855], [6.47, 4.899, 15.474], [3.16, 5.952, 22.03], [3.161, 9.829, 23.504], [10.162, 0.706, 22.028], [10.161, 4.582, 23.505], [3.162, 2.139, 23.559], [6.662, 7.389, 23.557], [8.381, 4.727, 19.318], [1.413, 4.543, 21.549], [6.522, 1.764, 17.909], [4.869, 0.459, 18.12], [3.361, 8.016, 16.453], [1.41, 5.506, 17.606], [6.706, 0.493, 19.916], [8.41, 4.544, 21.55], [8.412, 3.288, 23.132], [9.87, 3.261, 19.172], [10.162, 2.141, 23.556], [3.161, 7.388, 23.555], [4.912, 1.817, 21.742], [10.162, 7.392, 23.556], [3.928, 3.023, 19.557], [8.365, 5.141, 17.358], [3.861, 4.098, 12.383], [8.41, 9.793, 21.544], [6.581, 0.391, 16.366], [10.278, 0.086, 19.768], [9.129, 8.976, 17.297], [3.069, 0.495, 19.929], [8.411, 7.068, 21.741], [1.688, 2.951, 18.081], [6.661, 5.81, 19.919], [7.296, 9.056, 16.382], [6.78, 8.852, 18.446], [0.776, 8.279, 14.938], [8.322, 9.905, 19.355], [6.661, 0.703, 22.032], [0.701, 2.607, 13.286], [3.381, 8.408, 19.339], [10.161, 9.832, 23.498], [1.413, 8.539, 23.128], [4.911, 9.79, 21.547], [1.413, 1.82, 21.742], [2.862, 6.927, 17.968], [3.352, 1.742, 18.277], [4.912, 4.541, 21.547], [6.662, 2.139, 23.558], [6.662, 9.83, 23.503], [4.912, 8.536, 23.131], [4.748, 2.696, 16.967], [8.411, 1.82, 21.741], [3.161, 0.703, 22.033], [6.116, 0.839, 14.454], [1.411, 7.069, 21.74], [1.672, 9.595, 19.502], [10.161, 5.954, 22.033], [4.912, 3.288, 23.13], [10.086, 5.769, 19.922], [2.412, 4.917, 13.679], [6.277, 7.718, 15.377], [5.061, 9.567, 19.453], [4.386, 8.05, 14.782], [1.129, 4.558, 19.493], [3.812, 5.917, 14.53], [9.181, 5.448, 13.484], [3.105, 1.63, 12.462], [8.46, 1.009, 18.197], [9.728, 2.223, 14.67], [1.375, 4.038, 16.677], [10.42, 3.144, 16.353], [4.346, 5.398, 17.506], [8.004, 2.042, 13.604], [10.207, 0.647, 15.955], [2.5, 3.887, 15.37], [3.119, 5.702, 19.838], [7.222, 8.117, 13.377], [0.516, 5.858, 13.551]]}, "structure_after_r2SCAN": {"cell_angstrom": [10.5, 10.5, 29.0], "elements": "O O Si O O O O O O Si Si Si Si O O Si O Si O O O Si Si O O Si O O Si O O O O Si O Si Si O O Si O O O O O O O O Si O O O Si O O O O Si Si Si Si O Si Si O O O O O Si O O Hf O O Hf O Hf Hf O O O Hf Hf O O Hf O Hf O Hf O O O Hf O Hf O O O O O Hf O O O O O O O O O O O O O O O O Hf O O Hf Hf O O O Hf O O Hf Hf O O O Hf O O Hf Hf O Hf Hf Hf O Sc O Sc Sc Sc O Al O O Sc Al O O O O O O Sc O", "tags": "11001001010010001110111011101010100111100110100101100101011000010011101021212121212121112222221211111221222211121111211111121122221122221221212211111111111111111111", "positions_angstrom": [[9.085, 4.457, 14.634], [4.471, 8.488, 10.099], [0.344, 5.976, 6.368], [9.718, 9.804, 5.557], [2.972, 2.112, 8.763], [4.152, 6.838, 8.055], [7.251, 0.693, 5.441], [6.037, 1.417, 12.317], [0.529, 8.757, 7.675], [8.331, 9.916, 10.744], [0.458, 9.596, 9.047], [3.5, 6.407, 6.628], [4.254, 5.153, 11.095], [6.832, 5.11, 6.918], [0.654, 3.058, 8.1], [5.507, 4.121, 6.786], [6.997, 10.295, 9.887], [1.494, 9.328, 11.706], [7.902, 5.408, 9.356], [6.113, 8.684, 8.061], [1.247, 2.353, 10.665], [4.076, 3.143, 9.363], [7.42, 4.876, 10.812], [4.323, 5.068, 6.171], [0.364, 8.305, 12.222], [0.088, 7.64, 13.649], [5.113, 2.86, 14.006], [5.189, 3.599, 8.294], [1.367, 2.012, 9.082], [5.562, 2.706, 5.914], [5.848, 5.349, 10.957], [8.28, 10.356, 7.644], [7.969, 8.732, 11.712], [6.818, 10.139, 8.327], [4.544, 0.043, 5.524], [1.55, 1.818, 12.19], [4.572, 2.524, 12.416], [5.298, 8.114, 12.732], [1.625, 9.188, 10.095], [5.759, 1.071, 6.078], [3.595, 9.379, 7.675], [3.522, 6.53, 11.58], [4.766, 2.632, 10.723], [9.48, 6.137, 7.298], [9.023, 7.247, 13.937], [8.721, 3.647, 7.648], [3.735, 7.748, 5.666], [1.047, 0.271, 12.222], [0.486, 8.895, 6.041], [7.54, 3.265, 11.046], [8.318, 5.535, 11.964], [1.92, 6.02, 6.846], [4.563, 8.34, 8.479], [8.625, 0.871, 11.412], [1.916, 9.595, 5.596], [3.431, 4.59, 9.824], [0.292, 7.362, 5.472], [4.156, 8.062, 11.622], [8.052, 4.526, 15.921], [8.717, 0.44, 6.173], [3.476, 9.358, 6.047], [0.119, 4.393, 5.889], [10.071, 3.192, 6.883], [7.592, 1.962, 12.015], [9.642, 1.796, 6.171], [0.574, 0.648, 8.671], [2.945, 8.918, 12.303], [7.707, 9.918, 14.319], [4.839, 10.345, 14.542], [8.234, 5.179, 7.785], [9.566, 9.411, 9.829], [5.866, 0.78, 7.674], [6.974, 6.251, 21.903], [6.974, 3.734, 18.911], [5.225, 7.365, 21.612], [4.811, 4.624, 15.602], [6.973, 4.878, 23.375], [5.251, 4.994, 19.258], [1.727, 3.588, 23.003], [1.892, 0.533, 17.683], [3.476, 4.879, 23.374], [1.284, 8.416, 18.227], [8.725, 8.838, 22.999], [0.837, 9.495, 16.503], [1.728, 10.093, 21.416], [7.823, 2.954, 16.252], [10.67, 1.952, 17.77], [6.677, 5.136, 15.323], [3.474, 6.251, 21.9], [3.474, 10.128, 23.375], [10.475, 1.005, 21.899], [10.475, 4.881, 23.376], [3.475, 2.438, 23.43], [6.975, 7.688, 23.428], [8.678, 5.005, 19.177], [1.726, 4.842, 21.419], [6.814, 2.03, 17.848], [5.169, 0.737, 17.988], [3.037, 8.416, 16.27], [1.64, 5.729, 17.484], [7.016, 0.776, 19.789], [8.723, 4.843, 21.42], [8.725, 3.587, 23.002], [10.17, 3.542, 19.043], [10.475, 2.44, 23.427], [3.474, 7.687, 23.425], [5.225, 2.116, 21.612], [10.475, 7.691, 23.427], [4.211, 3.335, 19.401], [8.597, 5.361, 17.198], [3.877, 4.206, 12.389], [8.723, 10.092, 21.415], [6.949, 0.596, 16.339], [10.61, 0.428, 19.636], [9.45, 9.247, 17.268], [3.413, 0.788, 19.82], [8.724, 7.367, 21.611], [1.966, 3.187, 17.934], [6.962, 6.106, 19.785], [7.593, 9.256, 16.313], [7.083, 9.127, 18.368], [0.729, 8.463, 14.828], [8.664, 10.18, 19.214], [6.975, 1.002, 21.902], [0.703, 2.684, 13.25], [3.716, 8.708, 19.101], [10.474, 10.131, 23.368], [1.726, 8.838, 22.999], [5.225, 10.089, 21.418], [1.726, 2.119, 21.612], [3.034, 7.19, 17.853], [3.645, 2.013, 18.145], [5.226, 4.84, 21.417], [6.976, 2.438, 23.428], [6.976, 10.129, 23.374], [5.226, 8.835, 23.001], [5.019, 2.977, 16.837], [8.725, 2.119, 21.611], [3.475, 1.002, 21.903], [6.273, 1.102, 14.508], [1.725, 7.368, 21.61], [2.01, 9.868, 19.405], [10.474, 6.253, 21.903], [5.226, 3.587, 23.001], [10.38, 6.041, 19.793], [2.588, 5.33, 13.59], [6.309, 8.016, 15.45], [5.388, 9.859, 19.341], [4.446, 8.415, 14.801], [1.386, 4.78, 19.372], [3.999, 6.257, 14.495], [9.295, 5.551, 13.354], [3.142, 1.73, 12.524], [8.763, 1.326, 18.114], [9.823, 2.343, 14.669], [1.569, 4.26, 16.538], [10.632, 3.332, 16.262], [4.587, 5.749, 17.367], [8.068, 2.154, 13.556], [10.521, 0.802, 15.927], [2.694, 4.195, 15.228], [3.404, 6.025, 19.707], [7.229, 8.245, 13.388], [0.592, 6.051, 13.452]]}, "run_times": ["melt and quench of 2 cells with the learned potential PET-MAD, 64 runs (164 atoms): 2,057 to 5,938 s each on 4 vCPUs (AMD EPYC, Intel Xeon).", "r²SCAN relaxation, 128 runs (164 atoms): 103 to 852 s each on 16 vCPUs (AMD EPYC, Intel Xeon).", "HSE06 single point, 4 runs (164 atoms): 403 to 654 s each on 16 vCPUs (AMD EPYC)."]}